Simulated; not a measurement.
{"formula": "LaBiO3", "space_group": "P2_1/c", "property": "electric field gradients and quadrupole couplings", "method": {"name": "r²SCAN", "program": "dft", "known_error": "In our tests on 74 crystals, 83 quadrupole couplings of various elements lay typically 10% from the measured ones, and within 25% four times in five, though small ones can be far off."}, "notes": ["The gradients are for atoms at rest. Vzz is the tensor's principal value of largest size. A coupling is the size of eQVzz/h, for the isotope's tabulated quadrupole moment Q (Stone, IAEA, INDC(NDS)-0833, 2021, and for Bi arXiv:2503.19488). A site's number counts its element's sites in the structure's order. The gradients are calculated with harder PAW data than usual, which can change the gradients at elements other than Bi by about a tenth.", "Spin–orbit coupling is left out, which can move the gradients at and beside Bi. In our tests it moved some heavy elements' by next to nothing, and Bi's in Bi₂Se₃ by over half.", "The remaining notes are on the crystal's structure and ground state.", "With spin–orbit coupling a gap in r²SCAN is usually too narrow, so it needn't be nearer the real one than the gap without."], "caution": "Some of these results are doubtful; see the notes after them.", "structure": {"cell": {"a": 7.193, "b": 6.224, "c": 7.78, "beta": 100.84}, "sites": [["La", "4e", 0.144, 0.1989, 0.1582], ["Bi", "4e", 0.4033, 0.7362, 0.0553], ["O", "4e", 0.0346, 0.6489, 0.6513], ["O", "4e", 0.3197, 0.1213, 0.4552], ["O", "4e", 0.5188, 0.0578, 0.187]], "relaxed_in": "r²SCAN", "starting_structure": "a calculated one from the Alexandria database"}, "values": {"sites": {"La": {"Vzz_1e21_V_per_m2": -21.9, "asymmetry": 0.63, "isotope": "139La", "quadrupole_coupling_size_MHz": 109, "highest_NQR_line_MHz": 22.4}, "Bi": {"Vzz_1e21_V_per_m2": -46.7, "asymmetry": 0.26, "Vzz_axis": "at 16° to its shortest bond (to O)", "isotope": "209Bi", "quadrupole_coupling_size_MHz": 476, "highest_NQR_line_MHz": 79.0}, "O1": {"Vzz_1e21_V_per_m2": 2.2, "asymmetry": 0.61, "isotope": "17O", "quadrupole_coupling_size_MHz": 1.36, "highest_NQR_line_MHz": 0.384}, "O2": {"Vzz_1e21_V_per_m2": 5.98, "asymmetry": 0.83, "isotope": "17O", "quadrupole_coupling_size_MHz": 3.7, "highest_NQR_line_MHz": 1.01}, "O3": {"Vzz_1e21_V_per_m2": 6.21, "asymmetry": 0.39, "isotope": "17O", "quadrupole_coupling_size_MHz": 3.84, "highest_NQR_line_MHz": 1.12}}}, "ground_state": {"method": "r²SCAN", "program": "dft", "energy_above_hull_meV_per_atom": 130, "magnetic_order": "none"}, "notes_on_the_results": {"notes": ["By Löwdin's projections, Bi's p orbital along the axis of Vzz holds 0.66 electrons, and the two across it 0.54 each on average. These counts move charge from anions to cations, so they compare only between sites with like neighbours, and to about 0.03 electron. In our tests an imbalance of under 0.2 electron followed the gradient poorly.", "Where the asymmetry is near 1, Vzz's sign and axis say little.", "The remaining notes are on the crystal's structure and ground state.", "Another structure of this formula, one built by analogy with a form of LaAsO₃, in space group P2_1/m, lies 52 meV per atom below the crystal.", "Without spin–orbit coupling, a wide gap in r²SCAN of an oxide of Bi is typically within about 10% of the measured edge of absorption."]}, "run_times": {"this_property": ["r²SCAN single point with electric field gradients (20 atoms, 120 k-points, 800 eV cutoff): 31 s on 16 vCPUs (AMD EPYC).", "r²SCAN single point (20 atoms, 120 k-points): 15 s on 16 vCPUs (AMD EPYC).", "Together these used 12 vCPU-minutes."]}}